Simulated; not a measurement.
{"formula": "PaZr4S8", "space_group": "R-3m", "property": "relaxed structure and formation energy", "method": {"name": "r²SCAN", "program": "dft", "known_error": "On compounds of Pa to Cm in our tests, with or without rVV10, it missed over 50 measured formation enthalpies by 0.07 to 0.08 eV per atom and 147 volumes by 2.2% on average. Its competing phases and elements may have used any of our builds. Put on one zero, their energies agreed within 0.13 meV per atom in nine of ten, but about one magnetic run in fifty ended in another state."}, "notes": ["A learned potential took the relaxation's first steps, and DFT finished it. No distortion of lower symmetry was looked for, except any that an order of spins or orbitals brings, so the crystal may be unstable against one.", "The values with spin–orbit coupling rest on a further run, with no atom moved and the spins started along c. All the others leave it out. With Pa to Cm we haven't tested the coupling's effect on the formation energy against measurement, and it can differ much between functionals and between programs.", "The hull is built from a list of measured and predicted phases of these elements, in the same method. Most of those were relaxed by a learned potential and then loosely by DFT, which in a few left the potential's cell as it was.", "In our tests the cohesive energies of 22 transition metals missed by 0.4 eV per atom on average, and a compound carries its elements' errors in proportion.", "In our tests the cohesive energies of Th to Cm missed by up to 1 eV per atom.", "The states at the Fermi level are averaged over about 0.1 eV.", "A label such as Zr1 counts that element's sites, in the structure's order.", "The formation energy is relative to tetragonal Pa, ω-Zr (lower in r²SCAN than its usual form) and orthorhombic S₈.", "Our list of phases has no other structure of this formula, so none was compared.", "Few compounds of Pa have been made, so a missing competing phase is likelier than usual.", "A partly filled 5f shell has several states in r²SCAN, and a calculation can end in one that is up to 0.1 eV per atom above the lowest, with another gap and another ranking of the magnetic orders. In our tests, r²SCAN's volumes for metals with moments on uranium, plutonium or americium ran from 6% too small to 15% too large.", "Protactinium has no stable isotope, so this crystal is radioactive.", "DFT can miss strong correlation in the 5f bands of protactinium, so the real states at the Fermi level may be quite different.", "r²SCAN can give a metal moments that are too large, or that the real one lacks, and can choose the wrong order."], "caution": "Some of these results are doubtful; see the notes after them.", "values": {"formation_energy_eV_per_atom": -1.894, "energy_above_hull_meV_per_atom": 0, "cohesive_energy_eV_per_atom": 5.95, "band_gap_eV": 0.0, "states_at_fermi_level_per_eV_per_atom": 0.39, "unenhanced_sommerfeld_coefficient_mJ_per_K2_per_mol_of_atoms": 0.92, "density_g_per_cm3": 4.89, "volume_Å3_per_atom": 22.29, "magnetic_order": "ferromagnetic", "kind_of_order_is_decided_in_this_method": true, "net_moment_μB_per_formula_unit": 0.66, "formation_energy_with_spin_orbit_eV_per_atom": -1.897, "band_gap_with_spin_orbit_eV": 0.0, "dimensions_of_bonding": 3, "is_polar": false, "nearest_neighbours_Å": {"Zr–S": 2.56, "Pa–S": 2.68}, "neighbours": {"Pa": "6 S at 2.68 Å [PaS₆ octahedron]", "Zr1": "6 S at 2.58 Å [ZrS₆ octahedron]", "Zr2": "6 S (2 at 2.56 and 4 at 2.63 Å) [ZrS₆ octahedron]", "S1": "3 Zr at 2.56 Å", "S2": "3 Zr (1 at 2.58 and 2 at 2.63 Å) and 1 Pa at 2.68 Å"}, "shortest_distances_of_other_pairs_Å": {"Zr–Zr": 3.66, "Pa–Zr": 3.77}, "lowest_mixture_of_other_formulas": [{"formula": "Zr2S3", "space_group": "C2/m", "share_of_atoms": 0.769, "formation_energy_eV_per_atom": -1.866, "structure_is_by_analogy": true}, {"formula": "PaS2", "space_group": "P-62m", "share_of_atoms": 0.231, "formation_energy_eV_per_atom": -1.915, "structure_is_by_analogy": true}], "energy_above_that_mixture_meV_per_atom": -16}, "structure": {"cell": {"a": 7.311, "c": 18.777}, "sites": [["Pa", "3a", 0, 0, 0], ["Zr", "3b", 0, 0, 0.5], ["Zr", "9d", 0.5, 0, 0.5], ["S", "6c", 0, 0, 0.2437], ["S", "18h", 0.1633, 0.8367, 0.5818]], "relaxed_in": "r²SCAN", "before_relaxation": {"source": "a calculated one from the Alexandria database", "space_group": "R-3m", "cell": {"a": 7.28, "c": 18.996}, "sites": [["Pa", "3a", 0, 0, 0], ["Zr", "3b", 0, 0, 0.5], ["Zr", "9d", 0.5, 0, 0.5], ["S", "6c", 0, 0, 0.2441], ["S", "18h", 0.1633, 0.8367, 0.5826]]}}, "notes_on_the_results": {"notes": ["Through its 6 S, Pa shares edges with 6 Zr, and corners with 6 Zr. Through its 6 S, Zr1 shares edges with 6 Zr, and corners with 6 Pa. Through its 6 S, Zr2 shares edges with 2 Pa and 6 Zr.", "The relaxed crystal is itself among the listed phases, one from Alexandria.", "The moments on protactinium are the spins alone, without the orbital moment, which opposes the spin and is usually as large or larger. The real moments on protactinium, and their order, may be quite different, and in many such metals they vanish.", "Its states at the Fermi level have no value with spin–orbit coupling, since the ground state and the further runs with it and without it don't all have the same net moment, which may or may not be the coupling's doing."]}, "run_times": {"relaxation_and_ground_state": ["The learned potential PET-MAD, first guess at the structure, which DFT may not use (13 atoms): 9 s on 4 vCPUs (AMD EPYC).", "r²SCAN single point, 8 runs (13 atoms): from 10 s (5×5×5 k-mesh, light settings) to 52 s (128 k-points, spin-polarised, light settings) on 4 vCPUs (Intel Xeon), summing to 3.1 min.", "r²SCAN single point, 5 runs (spin-polarised): from 12 s (13 atoms, 7×7×7 k-mesh) to 42 s (26 atoms, 64 k-points, light settings) on 16 vCPUs (Intel Xeon), summing to 2.1 min.", "r²SCAN relaxation, 3 runs (13 atoms, 5×5×5 k-mesh): from 14 s (5 steps) to 60 s (spin-polarised, 7 steps) on 16 vCPUs (Intel Xeon), summing to 96 s.", "r²SCAN single point, 2 runs (26 atoms, 64 k-points, spin-polarised, light settings): 37 to 46 s each on 16 vCPUs (Intel Xeon).", "r²SCAN single point with band energies (13 atoms, 7×7×7 k-mesh, bands at 101 k-points, spin-polarised): 16 s on 16 vCPUs (AMD EPYC).", "r²SCAN single point with density of states (13 atoms, 4×4×4 k-mesh, 8×8×8 k-mesh for the density of states, spin-polarised): 28 s on 16 vCPUs (Intel Xeon).", "r²SCAN+SOC single point with density of states (13 atoms, 4×4×4 k-mesh, 8×8×8 k-mesh for the density of states): 42 s on 16 vCPUs (Intel Xeon).", "Together these used 2.0 vCPU-hours."]}}